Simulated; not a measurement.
{"formula": "Cu3POSe3", "space_group": "Cm", "property": "Seebeck coefficient against doping and temperature", "of": {"carriers": "electrons"}, "method": {"name": "Boltzmann equation at a constant relaxation time, on r²SCAN's bands with spin–orbit coupling", "program": "The DFT code and BoltzTraP2 26.3.1", "known_error": "In our tests on 18 doped crystals with gaps under 1 eV in r²SCAN, it missed 76 measured coefficients by 24 μV/K in the median, and nine in ten by under 100."}, "notes": ["BoltzTraP2 interpolated the bands from 335 k-points that symmetry leaves distinct, and misses further points near the edges by about 1 meV.", "The undoped values hang on the gap, and the coefficient above all on the assumption that electrons and holes have the same relaxation time. At 300 K they hold only for a perfect crystal, since a real one's defects can outnumber so few carriers.", "Each mass is that of one parabolic band with as many electrons and the same conductivity or Seebeck coefficient. Those are of the electrons alone, and count the undoped crystal's own among them.", "The values without an axis are for grains of all orientations side by side. In so low a symmetry the axes are the conductivity's principal ones, which are found anew at each doping and temperature.", "While one sign of carrier conducts, the coefficient depends on how the relaxation time changes with energy, and not on its length. The second set of values has scattering in proportion to the density of states, which in doped crystals missed measurements by more, nearly always falling short, and sometimes had the wrong sign.", "Doping only moves the Fermi level in the static crystal's bands, which is crude at 10²¹ per cm³. Phonon drag and polarons are left out, and whether the crystal can be so doped or so heated isn't calculated.", "The remaining notes are on the crystal's structure and ground state.", "r²SCAN binds monovalent Cu in oxides too weakly against divalent Cu and the metal, by about 0.1 eV for each Cu atom in our test against measurement. So it makes Cu₂O unstable against CuO and Cu, though the real one is stable.", "r²SCAN puts Cu's and Ag's filled d levels too high, so such a compound's gap is typically 0.6 to 1.1 eV too narrow, and can close."], "caution": "Some of these results are doubtful; see the notes after them.", "structure": {"cell": {"a": 8.215, "b": 7.454, "c": 6.353, "beta": 129.07}, "sites": [["Cu", "2a", 0, 0, 0], ["Cu", "4b", 0.1694, 0.282, 0.5932], ["P", "2a", 0.6441, 0, 0.1264], ["O", "2a", 0.5835, 0, 0.31], ["Se", "2a", 0.9981, 0, 0.364], ["Se", "4b", 0.0346, 0.264, 0.8372]], "relaxed_in": "r²SCAN", "starting_structure": "a calculated one from the Open Quantum Materials Database"}, "values": {"net_doping_per_cm3": [1e+18, 1e+19, 1e+20, 1e+21], "seebeck_coefficient_microvolt_per_K": {"300 K": [-330, -152, -76, -38], "600 K": [-432, -271, -151, -72], "900 K": [-223, -343, -214, -99]}, "seebeck_coefficient_with_scattering_by_density_of_states_microvolt_per_K": {"300 K": [-273, -100, 19, -2], "600 K": [-355, -173, -20, -4], "900 K": [-266, -228, -69, -6]}, "seebeck_coefficient_by_axis_microvolt_per_K": {"best conducting": {"300 K": [-333, -155, -84, -43], "600 K": [-442, -282, -163, -80], "900 K": [-236, -358, -229, -108]}, "second": {"300 K": [-332, -154, -74, -18], "600 K": [-442, -268, -138, -36], "900 K": [-330, -338, -188, -55]}, "third": {"300 K": [-318, -137, -40, -55], "600 K": [-376, -233, -119, -96], "900 K": [-16, -278, -198, -122]}}, "conductivity_over_relaxation_time_1e18_per_ohm_m_s": {"300 K": [0.1, 1.0, 7.7, 45], "600 K": [0.094, 0.86, 6.9, 42], "900 K": [0.28, 0.74, 5.9, 39]}, "conductivity_over_relaxation_time_by_axis_1e18_per_ohm_m_s": {"best conducting": {"300 K": [0.17, 1.6, 14, 90], "600 K": [0.16, 1.4, 12, 86], "900 K": [0.49, 1.3, 11, 80]}, "second": {"300 K": [0.093, 0.9, 7.2, 31], "600 K": [0.084, 0.77, 6.1, 27], "900 K": [0.2, 0.62, 4.9, 24]}, "third": {"300 K": [0.055, 0.5, 2.3, 13], "600 K": [0.042, 0.36, 2.1, 13], "900 K": [0.13, 0.27, 1.8, 12]}}, "undoped_seebeck_coefficient_microvolt_per_K": {"300 K": -373, "600 K": -212, "900 K": -158}, "undoped_seebeck_coefficient_with_scattering_by_density_of_states_microvolt_per_K": {"300 K": -742, "600 K": -389, "900 K": -252}, "undoped_seebeck_coefficient_by_axis_microvolt_per_K": {"best conducting": {"300 K": -362, "600 K": -213, "900 K": -169}, "second": {"300 K": -574, "600 K": -380, "900 K": -295}, "third": {"300 K": -161, "600 K": 9, "900 K": 61}}, "undoped_conductivity_over_relaxation_time_1e18_per_ohm_m_s": {"300 K": 7.8e-05, "600 K": 0.027, "900 K": 0.25}, "undoped_conductivity_over_relaxation_time_by_axis_1e18_per_ohm_m_s": {"best conducting": {"300 K": 0.00012, "600 K": 0.044, "900 K": 0.45}, "second": {"300 K": 6e-05, "600 K": 0.02, "900 K": 0.18}, "third": {"300 K": 5e-05, "600 K": 0.015, "900 K": 0.13}}, "undoped_carriers_of_each_sign_per_cm3": {"300 K": 520000000000000.0, "600 K": 2.1e+17, "900 K": 2.5e+18}, "fermi_level_above_the_conduction_band_bottom_eV": {"300 K": [-0.03, 0.05, 0.21, 0.42], "600 K": [-0.13, 0.0, 0.17, 0.41], "900 K": [-0.19, -0.09, 0.11, 0.38]}, "conductivity_mass_in_electron_masses": {"300 K": [0.27, 0.28, 0.37, 0.63], "600 K": [0.32, 0.33, 0.41, 0.67], "900 K": [0.41, 0.41, 0.48, 0.73]}, "seebeck_mass_in_electron_masses": {"300 K": [0.28, 0.29, 0.57, 1.3], "600 K": [0.38, 0.4, 0.66, 1.2], "900 K": [0.59, 0.61, 0.78, 1.2]}, "highest_power_factor_over_relaxation_time_1e10_W_per_m_K2_s": {"300 K": 7.7, "600 K": 24, "900 K": 41}, "doping_at_that_power_factor_per_cm3": {"300 K": 4e+20, "600 K": 5e+20, "900 K": 6e+20}, "seebeck_coefficient_at_that_power_factor_microvolt_per_K": {"300 K": -60, "600 K": -98, "900 K": -128}, "with_a_coefficient_of_at_least_100_microvolt_per_K": {"highest_power_factor_over_relaxation_time_1e10_W_per_m_K2_s": {"300 K": 2.4, "600 K": 24}, "doping_at_that_power_factor_per_cm3": {"300 K": 3e+19, "600 K": 5e+20}, "seebeck_coefficient_at_that_power_factor_microvolt_per_K": {"300 K": -101, "600 K": -101}}, "gap_of_these_bands_eV": 0.5}, "ground_state": {"method": "r²SCAN", "program": "dft", "energy_above_hull_meV_per_atom": 122, "magnetic_order": "none"}, "notes_on_the_results": {"notes": ["The undoped crystal's own electrons and holes change the coefficient by 10 μV/K or more up to 10¹⁸ per cm³ at 600 K and up to 10¹⁹ at 900 K, and the second set's often at heavier doping and lower temperature too. Those values hang on the gap, and on giving electrons and holes the same relaxation time. r²SCAN usually makes a gap too narrow. HSE06 gives these bands a gap of 1.28 eV.", "The bands have a gap of 0.50 eV, against a gap of 0.49 eV without spin–orbit coupling.", "Within 0.3 eV of their bottom, the conduction bands have minima at Γ (one valley) and at the zone-boundary point k = (1, 0, −0.5) (one valley, 0.25 eV higher). Here k is in the reciprocal axes of the conventional cell. Valleys with a barrier of under 15 meV between them count as one.", "The highest power factor is sought among the dopings of 10¹⁷ to 10²¹ per cm³ that give the coefficient the carriers' own sign, and leave the Fermi level within 0.5 eV of the gap. At 300 and 600 K its coefficient is under 100 μV/K in size, so the carriers' own conduction of heat would leave a poor thermoelectric."]}, "run_times": {"this_property": ["r²SCAN+SOC single point with band energies, 4 runs (8 atoms, 120 k-points): from 24 s (bands at 76 k-points) to 35 s (bands at 124 k-points) on 16 vCPUs (AMD EPYC), summing to 1.9 min.", "BoltzTraP2, band interpolation and Boltzmann transport (8 atoms, 10 bands, 335 irreducible k-points): 23 s on 4 vCPUs (AMD EPYC).", "BoltzTraP2, band interpolation and search for valleys (8 atoms, 10 bands, 335 irreducible k-points): 15 s on 4 vCPUs (AMD EPYC).", "Together these used 33 vCPU-minutes."]}}